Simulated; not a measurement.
{"formula": "PdCuSb2", "space_group": "P-3m1", "property": "Bader charges", "method": {"name": "r²SCAN, with Bader's analysis of the density", "program": "our DFT code", "known_error": "In our tests on over 100 crystals, our DFT code's and VASP's mean charges of an element differed by 0.01 e in the median, and by about 0.3 e at most, in perchlorates, where our DFT code's match a calculation with all the electrons."}, "notes": ["A Bader charge is not an oxidation state: in a salt it's usually smaller, and in an alloy it also counts how the atoms share the space.", "Our own script averages the atoms' charges, and gives any maximum of the density on a bond between two like atoms of a non-metal or metalloid to those atoms.", "Electrons between the atoms, as in an electride, count as an atom's unless the density has a maximum there.", "The values leave out spin–orbit coupling."], "values": {"mean_charges_e": {"Pd": -0.5, "Cu": 0.06, "Sb": 0.22}, "mean_basin_volumes_Å3": {"Pd": 18.5, "Cu": 13.5, "Sb": 24.1}}, "structure": {"cell": {"a": 4.184, "c": 5.286}, "sites": [["Pd", "1a", 0, 0, 0], ["Cu", "1b", 0, 0, 0.5], ["Sb", "2d", "1/3", "2/3", 0.2483]], "relaxed_in": "r²SCAN", "starting_structure": "a calculated one, made by putting other elements into a structure from the Materials Project or the Crystallography Open Database and relaxing it with the learned potential PET-OMat"}, "ground_state": {"method": "r²SCAN", "program": "our DFT code", "energy_above_hull_meV_per_atom": 45, "magnetic_order": "none"}, "run_times": {"this_property": ["Our DFT code, r²SCAN single point with Bader charges (4 atoms, 3,159 k-points): 25 s on 4 vCPUs (AMD EPYC)."]}}